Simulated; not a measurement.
{"formula": "PbUO4", "space_group": "Pbcm", "property": "point defect", "of": {"defect": "interstitial Pb"}, "method": {"name": "HSE06 supercell at one k-point, with the atoms held where r²SCAN left them after a search in PBEsol, and corrected for its size", "program": "VASP 6.6.1, with our DFT code for the band gap and the permittivities, and pydefect 0.10.1 for the correction"}, "notes": ["Charges from +4 to 0 were calculated, in a supercell of 48 atoms whose images lie 9.7 Å apart. There, at one mean-value k-point, away from Γ, VASP relaxed 13 defect structures with PBEsol, and then, with r²SCAN, the best at each charge that the defect held. A relaxation stops, often at its first step in the second functional, once it is predicted to gain under 4 meV more in the first or 8 meV in the second, and that gain is counted. One that runs out of steps may have up to 50 meV left. The size correction (after Kumagai and Oba) uses a static permittivity of 24 to 52 by axis.", "Only its likeliest places were calculated, so a lower one may have been missed. Only the nearest neighbours are listed, so longer bonds may be left out.", "In such a compound of Pb, HSE06's gap may be too wide as well as too narrow, and the levels' depths err with it.", "The remaining notes are on the crystal's structure and ground state.", "Where empty 5f levels set the gap, that in r²SCAN can be far narrower than a hybrid functional's, and we haven't tested it against measurement.", "With spin–orbit coupling a gap in r²SCAN is usually too narrow, so it needn't be nearer the real one than the gap without."], "caution": "Some of these results are doubtful; see the notes after them.", "values": {"host_band_gap_eV": 3.14, "stable_charges": null, "transition_levels": [{"charges": "+4/+2", "above_valence_band_eV": 0.76, "below_conduction_band_eV": 2.38}, {"charges": "+2/+1", "above_valence_band_eV": null, "below_conduction_band_eV": null}, {"charges": "+1/0", "above_valence_band_eV": null, "below_conduction_band_eV": null}]}, "structure": {"cell": {"a": 5.586, "b": 7.98, "c": 8.248}, "sites": [["Pb", "4d", 0.4947, 0.2049, 0.25], ["U", "4a", 0, 0, 0], ["O", "4c", 0.8425, 0.25, 0], ["O", "4d", 0.1357, 0.0395, 0.25], ["O", "8e", 0.2963, 0.0863, 0.5782]], "relaxed_in": "r²SCAN", "starting_structure": "a calculated one from the Materials Project"}, "ground_state": {"method": "r²SCAN", "program": "our DFT code", "energy_above_hull_meV_per_atom": 0, "magnetic_order": "none"}, "notes_on_the_results": {"notes": ["VASP then ran HSE06 on three of the defect's structures and on the perfect cell, with the atoms held. Those are the states that were stable in r²SCAN or might become so, and the hybrid hasn't tested any other charge. The valence-band top is the perfect cell's highest level, moved by r²SCAN's step from its k-point to the true top, and the gap of 3.1 eV is HSE06's by our DFT code. These values leave out spin–orbit coupling, which narrows the ground state's gap by 0.31 eV.", "As the Fermi level rises through the gap, the defect's charge seems to go from +4 to +2, then +1, then 0. (+4/+2) lies 0.76 eV above the valence-band top and 2.38 eV below the conduction-band bottom. It takes more than one electron at once (negative U), and there the charge +3 lies 0.24 eV higher. (+2/+1) isn't settled: at a charge of +1, its electron might trap itself in so polar a crystal, and no distortion that would trap it was calculated. (+1/0) isn't settled: at a charge of +1, its electron might trap itself in so polar a crystal, and no distortion that would trap it was calculated. It isn't known whether the defect can turn negative.", "Counting from the valence-band top, the study from r²SCAN's energies, in the same gap, has (+4/+2) at 0.72 eV; (+2/+1) not settled; (+1/0) not settled. Not all of that study's levels are settled.", "At a charge of +2, it has 4 O at 2.27 to 2.60 Å, and 2 Pb atoms have moved 0.8 to 0.9 Å away from it. At a charge of +4, it has 4 O at 2.08 to 2.34 Å, and one Pb atom has moved 1.4 Å away from it.", "At a charge of +4, HSE06 leaves a force of 0.8 eV/Å, net of any in the perfect cell, on an atom, so that state might gain up to some tenths of an eV by relaxing.", "Much of the conduction-band bottom lies on U, whose 5f levels r²SCAN misplaces, so the defect's levels are less sure than usual."], "on_the_method": {"known_error": "This sort of defect wasn't checked systematically, but donors' levels deeper than 0.1 eV were 0.3 eV from measured ones on average, and anion vacancies' 0.5 eV."}}, "run_times": {"this_property": ["Our DFT code, r²SCAN single point (24 atoms, 24 k-points): 27 s on 4 vCPUs (AMD EPYC).", "Our DFT code, HSE06 single point (24 atoms, 36 k-points): 97 s on 16 vCPUs (AMD EPYC).", "Our DFT code, r²SCAN single point with band energies (24 atoms, 54 k-points, bands at 4 k-points): 12 s on 4 vCPUs (AMD EPYC).", "Our DFT code, r²SCAN DFPT Γ-point phonons, permittivity and Born charges with their ground state (24 atoms, 48 k-points, 192-point k-mesh for the field's response in a reduced basis): 17 min on 16 vCPUs (AMD EPYC).", "pydefect, finite-size charge corrections, 18 runs: 2 to 4 s each on 4 vCPUs, summing to 43 s.", "Its runs, timed or not, include those on the perfect crystal, and the semilocal search for the defect's structures."]}}